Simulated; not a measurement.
{"formula": "Ge2TeSe", "space_group": "R-3m", "property": "shifts of the vibrations at Γ with pressure", "method": {"name": "harmonic modes at Γ, from force constants by perturbation theory in r²SCAN, in cells with 1% less and more volume, with the shape and atoms relaxed", "program": "The DFT code, with our own scripts for the modes and their slopes", "known_error": "In our tests on 14 insulators without moments, half of 62 measured slopes, all under 10 cm⁻¹ per GPa, were met within 0.4, and nine in ten within 1.1."}, "notes": ["A Grüneisen parameter is −d ln ν/d ln V, and a slope is that times the frequency over the bulk modulus, both at zero pressure and 0 K.", "A line whose frequency is imaginary or zero is given no shift.", "In our tests, two codes' Grüneisen parameters differed by up to 0.15 for lines above 170 cm⁻¹, and mostly by up to 0.4 for those from 90 to 150, and none under 90 was compared. For a line near 90 cm⁻¹ that pressure softens fast, they were −5.9 and −4.4.", "Polar modes are taken at their transverse frequencies.", "A negative frequency is an imaginary one.", "The values leave out spin–orbit coupling.", "The remaining notes are on the crystal's structure and ground state.", "The ground state's two gaps alone don't show whether spin–orbit coupling has inverted the bands.", "With spin–orbit coupling a gap in r²SCAN is usually too narrow, unless the bands are inverted, so it needn't be nearer the real one than the gap without."], "caution": "Some of these results are doubtful; see the notes after them.", "structure": {"cell": {"a": 4.108, "c": 20.02}, "sites": [["Ge", "6c", 0, 0, 0.2447], ["Te", "3a", 0, 0, 0], ["Se", "3b", 0, 0, 0.5]], "relaxed_in": "r²SCAN", "starting_structure": "a calculated one from the Materials Project"}, "values": {"highest_mode_slope_cm-1_per_GPa": null, "highest_mode_gruneisen_parameter": null, "least_gruneisen_parameter_of_modes_from_50_cm-1": null, "modes": [{"frequency_cm-1": -124, "symmetry": "Eu", "allowed_in": "infrared", "gruneisen_parameter": null, "slope_cm-1_per_GPa": null, "kinetic_energy_and_motion": "Ge 57%, Se 29%"}, {"frequency_cm-1": -115, "symmetry": "A2u", "allowed_in": "infrared", "gruneisen_parameter": null, "slope_cm-1_per_GPa": null, "kinetic_energy_and_motion": "Ge 58%, Se 24%, Te 18%"}, {"frequency_cm-1": 96, "symmetry": "Eg", "allowed_in": "Raman", "gruneisen_parameter": null, "slope_cm-1_per_GPa": null, "kinetic_energy_and_motion": "Ge 100%"}, {"frequency_cm-1": 120, "symmetry": "Eu", "allowed_in": "infrared", "gruneisen_parameter": null, "slope_cm-1_per_GPa": null, "kinetic_energy_and_motion": "Te 49%, Se 49%"}, {"frequency_cm-1": 134, "symmetry": "A2u", "allowed_in": "infrared", "gruneisen_parameter": null, "slope_cm-1_per_GPa": null, "kinetic_energy_and_motion": "Se 53%, Te 46%"}, {"frequency_cm-1": 169, "symmetry": "A1g", "allowed_in": "Raman", "gruneisen_parameter": null, "slope_cm-1_per_GPa": null, "kinetic_energy_and_motion": "Ge 100%"}], "bulk_modulus_GPa": 57, "percent_change_of_axes_for_1_percent_of_volume": {"a": 0.33, "c": 0.34}}, "measured": ["Measured on Ge2TeSe (alloy, R3m): bulk modulus 43 GPa (synchrotron powder XRD in a diamond anvil cell)."], "ground_state": {"method": "r²SCAN", "program": "dft", "energy_above_hull_meV_per_atom": 97, "magnetic_order": "none"}, "notes_on_the_results": {"notes": ["An imaginary frequency means that in r²SCAN the crystal would distort along that vibration. Moving the atoms along the vibration at 124i cm⁻¹ would lower the space group to Cm or C2, or further, depending on how its components are combined.", "No shift counts as a value, since the structure is unstable as calculated.", "Its harmonic spectrum, by frozen waves, has a mode of 119i cm⁻¹ at Γ, so the crystal may distort at 0 K, and all of this is for the undistorted structure.", "The remaining notes are on the crystal's structure and ground state.", "In r²SCAN, a gap as narrow as this crystal's is often half the real one, or less."]}, "run_times": {"this_property": ["r²SCAN relaxation in a fixed cell, 4 runs (4 atoms, 500 k-points): from 5 s (2 steps) to 8 s (1 step) on 4 vCPUs, summing to 29 s.", "r²SCAN relaxation in a fixed cell (4 atoms, 500 k-points, 3 steps): 7 s on 16 vCPUs (Intel Xeon).", "r²SCAN DFPT Γ-point phonons with their ground state, 3 runs (4 atoms, 500 k-points): 15 to 16 s each on 16 vCPUs (AMD EPYC), summing to 46 s.", "Together these used 16 vCPU-minutes."]}}